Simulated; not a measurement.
{"formula": "MoS2", "space_group": "P6_3/mmc", "property": "point defect", "of": {"defect": "Nd on Mo's site"}, "method": {"name": "r²SCAN+rVV10 supercell at one k-point, searched from several starting structures in PBEsol, corrected for its size, and set against HSE06's band edges, with the 4f electrons of Nd held in the core, as many as Nd³⁺ has", "program": "VASP 6.6.1, with our DFT code for the band edges and the permittivity, and pydefect 0.10.1 for the correction", "known_error": "This sort of defect wasn't checked systematically, but donors' levels deeper than 0.1 eV were 0.4 eV from measured ones on average, and anion vacancies' 0.6 eV; any level at which the 4f shell of Nd gains or loses an electron is missing, and so is any charge that needs one; formation energies were 0.5 eV off for Schottky and Frenkel pairs, nearly all in halides, and a like calculation of neutral oxygen vacancies was 0.8 eV off."}, "notes": ["Charges from +1 to −1 were calculated, in a supercell of 54 atoms whose images lie 9.5 Å apart. There, at one mean-value k-point, away from Γ, VASP relaxed ten defect structures with PBEsol, and then, with r²SCAN+rVV10, the best at each charge that the defect held. A relaxation stops, often at its first step in the second functional, once it is predicted to gain under 4 meV more in the first or 8 meV in the second, and that gain is counted. One that runs out of steps may have up to 50 meV left. The size correction (after Kumagai and Oba) uses a static permittivity of 4.2 to 13.5 by axis.", "The remaining notes are on the crystal's structure and ground state.", "A crystal with this formula and space group has been made, but this one began from another, predicted structure, and needn't have the same arrangement of atoms.", "The gap in r²SCAN+rVV10 is typically 20 to 30% too narrow, by our tests."], "caution": "Some of these results are doubtful; see the notes after them.", "values": {"host_band_gap_eV": 1.75, "stable_charges": [0, -1], "further_charges_may_be_stable": true, "transition_levels": [{"charges": "0/-1", "above_valence_band_eV": 0.49, "below_conduction_band_eV": 1.25}], "formation_energy_with_fermi_level_at_valence_band_top_eV": {"+1": 5.87, "0": 5.86, "-1": 6.35}, "formation_energy_with_fermi_level_in_mid_gap_eV": null, "growth_for_these_energies": {"favours_the_defect": "most", "chemical_potentials_from_elements_at_0_K_eV": {"Nd": -5.58, "Mo": -2.28}, "in_equilibrium_with": ["solid NdS₂ from the Materials Project"]}, "capture_of_a_carrier": {"charge_before": 0, "captures": "electron", "zero_phonon_line_eV": 1.25, "relaxation_energy_eV": 0.04, "mean_phonon_energy_meV": null, "huang_rhys_factor": null, "classical_barrier_to_nonradiative_capture_eV": null, "emission_peak_if_radiative_eV": 1.21, "emission_width_at_300_K_eV": 0.11}}, "structure": {"cell": {"a": 3.171, "c": 13.567}, "sites": [["Mo", "2c", "1/3", "2/3", 0.25], ["S", "4e", 0, 0, 0.1353]], "relaxed_in": "r²SCAN+rVV10", "starting_structure": "a calculated one from the Alexandria database"}, "ground_state": {"method": "r²SCAN+rVV10", "program": "our DFT code", "energy_above_hull_meV_per_atom": 24, "magnetic_order": "none"}, "notes_on_the_results": {"notes": ["The perfect crystal gains by a distortion that a defect or a carrier set off in another calculation, so it is probably unstable at 0 K, and these numbers are for the undistorted form.", "Aligned by the mean electrostatic potential, HSE06's valence-band top lies 0.28 eV below r²SCAN+rVV10's, and its conduction-band bottom 0.12 eV above r²SCAN+rVV10's, whose gap is 1.34 eV with the supercell's settings. Unless it is said below, a deep level stays put while those edges move, so its depth changes by that edge's shift.", "No positive state was found to be stable in the gap (though +1 misses by under 0.01 eV).", "At a charge of −1, with two unpaired electrons and 83% of the atoms' spin on six Mo, it has 6 S at 2.66 Å, where Mo had 6 S at 2.40 Å. At a charge of 0, with one unpaired electron and 66% of the atoms' spin on two Mo, it has 6 S at 2.66 Å, where Mo had 6 S at 2.40 Å.", "At a charge of 0 the defect can capture an electron from the conduction-band bottom, which frees 1.25 eV. The atoms then move, by 0.6 amu^½ Å in mass-weighted distance, and give 0.04 eV to phonons, so the emission peaks at 1.21 eV. They relax too little within the cell for the phonons' energy to be told from noise, but by a classical estimate the band is 0.11 eV wide at half its height at 300 K. As it came, that energy is 33 meV, for a Huang–Rhys factor of 1.2, which is only for information. The two states' parabolas cross 9.1 eV up, which is the classical barrier to capture without light. Any error in HSE06's gap passes into these energies. This isn't the light of a transition within Nd's own d or f shells, which wasn't calculated. With so little relaxation the barrier can't be told from noise either. In our tests in GaN, this method's emission peaks were 0.15 to 0.9 eV too low.", "The spin isn't settled, since with three unpaired electrons the charge of 0 lies only about 0.04 eV higher than with one; and with no unpaired electrons the charge of −1 lies only about 0.08 eV higher than with two. The 4f electrons of Nd are held in the core, so any band edge, level or trapping that they would bring is left out.", "These numbers aren't settled, and are only for information. In mid-gap the formation energy came out at 5.48 eV.", "No charge more negative than −1 was calculated, though it may reach one, so a level may be missing, and the formation energy too high. This Nd has three valence electrons fewer than the Mo that it replaces, so the defect could take electrons as far as a charge of −3, and may well have further acceptor levels. Each charge's spin was chosen at a k-point that splits degenerate levels, and in PBEsol unless another came close there, so a higher one may be the true one. Only the nearest neighbours are listed, so longer bonds may be left out.", "The remaining notes are on the crystal's structure and ground state.", "The crystal lies 24 meV per atom above another structure of this formula, a measured one (COD 1531960) in space group P6_3/mmc too but with its atoms arranged differently."]}, "run_times": {"this_property": ["Our DFT code, r²SCAN single point, 2 runs (6 atoms): 5 s (98 k-points) and 6 s (432 k-points) on 4 vCPUs (AMD EPYC).", "Our DFT code, r²SCAN single point with band energies, 4 runs (6 atoms): from 4 s (98 k-points, bands at 16 k-points) to 6 s (98 k-points, bands at 67 k-points) on 4 vCPUs (AMD EPYC), summing to 20 s.", "Our DFT code, HSE06 single point with band energies (6 atoms, 162 k-points, bands at 1 k-point): 23 s on 16 vCPUs (AMD EPYC).", "Our DFT code, r²SCAN DFPT Γ-point phonons, permittivity and Born charges with their ground state (6 atoms, 162 k-points, further k-points of its own for the field's response): 35 s on 4 vCPUs (AMD EPYC).", "pydefect, finite-size charge corrections, 12 runs: 2 to 3 s each on 4 vCPUs (AMD EPYC), summing to 26 s.", "Its runs, timed or not, include those on the perfect crystal, and any on an element, but not those behind its hull of competing phases."]}}